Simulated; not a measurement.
{"formula": "GdVO4", "space_group": "I4_1/a", "property": "Mössbauer parameters", "of": {"nucleus": "155Gd"}, "method": {"name": "r²SCAN", "program": "dft", "known_error": "In our tests its isomer shifts missed 17 measured ones by 0.02 mm/s on average, of a range of 0.7."}, "notes": ["The parameters are for atoms at rest. Velocities are for the γ ray of 86.5 keV. The coupling is eQVzz, for the ground level's tabulated quadrupole moment Q of +1270 mb (Stone, IAEA, INDC(NDS)-0833, 2021).", "The isomer shift is against a source in SmPd₃, from the density at the nucleus by a straight line that is fitted to the measured shifts of 17 sites. Thirteen of those sites are in closely related silicides, and none is in an oxide. In our tests on three metals, Vzz was 0.4 to 1.6 times the measured one.", "Spin–orbit coupling is left out, which can move the gradients at and beside Gd. In our tests it moved some heavy elements' by next to nothing, and Bi's in Bi₂Se₃ by over half.", "The gradients are those of the magnetic state, whose order, uneven filling of the orbitals or slight distortion can give a site a gradient or an asymmetry that the structure's symmetry forbids.", "The remaining notes are on the crystal's structure and ground state.", "In a wide-gap oxide of Ti, V, Nb, Ta, Mo or W, the gap in r²SCAN is typically 0 to 15% below the measured edge of absorption, by our tests.", "r²SCAN can choose the wrong magnetic order, or give one to a crystal that really has none."], "structure": {"origin_choice": 2, "cell": {"a": 5.071, "c": 11.372}, "sites": [["Gd", "4a", 0, 0.25, 0.125], ["V", "4b", 0, 0.25, 0.625], ["O", "16f", 0.1408, 0.0016, 0.2952]], "relaxed_in": "r²SCAN", "starting_structure": "a guess, made by putting other elements into a known structure and scaling its cell"}, "values": {"sites": {"Gd": {"isomer_shift_mm_per_s": 0.57, "quadrupole_coupling_mm_per_s": -3.45, "Vzz_1e21_V_per_m2": -7.85, "asymmetry": 0, "Vzz_axis": "along c"}}}, "ground_state": {"method": "r²SCAN", "program": "dft", "energy_above_hull_meV_per_atom": 22, "magnetic_order": "antiferromagnetic"}, "notes_on_the_results": {"notes": ["No hyperfine field is given, since in our tests at Eu and Gd its contact part was 3 to 8 times the whole measured field.", "The remaining notes are on the crystal's structure and ground state.", "The crystal's relaxation began in space group C2/c with 12 atoms in the primitive cell, and ended within 0.03 Å of the higher symmetry of space group I4_1/a.", "The crystal lies 22 meV per atom above another structure of this formula, a measured one (COD 1527824) in space group I4_1/amd."]}, "run_times": {"this_property": ["r²SCAN single point with electric field gradients (12 atoms, 256 k-points, spin-polarised): 64 s on 4 vCPUs (AMD EPYC)."]}}